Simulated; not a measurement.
{"series": "On fluorinated β-Ga₂O₃(010), with 11.6 F per nm², one Ga atom takes 3 of an anionic ligand in exchange for the surface's halide", "what_changes": "the ligand", "about": "These values are gathered from the members' own records, and the series may have further members that aren't given here. A pair of members is compared in the methods that have both. The methods disagree on it if two put it in opposite orders, each by more than any stated margin, and it's otherwise too close to tell if one is within that margin. Signs are counted likewise. A percentage is null where the mean size is within the margin. Agreement between methods doesn't show that they're right.", "quantities": [{"quantity": "the energy to take up the last ligand from its acid, in eV", "methods_and_checks": ["A model of a step in thermal atomic layer etching. Materials and reagents are varied systematically, so this pair needn't be a known or workable etch. Each value is the energy of its equation's right side less the left, so a large positive one is a very unfavourable step. What isn't in square brackets is a gas. Each gas is the one written molecule, though some would condense or form dimers, as those of Al and Ga do strongly. Plane-wave PAW DFT, with no zero-point terms. Learned potentials proposed the structures, r²SCAN+rVV10 converged them, and any other method is a single point on those. RPBE has no dispersion term, so can put a state that dispersion binds, as it does a large adsorbed molecule, far too high. This sort missed our check against the temperatures at which chlorosilanes and TiCl₄ begin to etch fluoride powders, which tests only an order. Over 17 cases, the energy of an atom's whole removal from one flat face in r²SCAN+rVV10 put 28 of 38 like pairs (74%) in the measured order, where the mark was 75% and chance gives 50%. Those cases rest on seven slabs, and no other ligand or sort of surface was tested. With two or more ligands on the atom, one search alone can miss a far lower form. "], "members": [{"member": "Br", "note": "[Ga with 2 Br] + HBr → [Ga with 3 Br] + HF. With 3 Br, the Ga atom has moved 5.2 Å from its site, and is already partly removed. By a learned potential, the surface with 3 Br on its Ga atom and 3 F fewer is metastable by about 0.8 eV. The whole face can rebuild to a lower form.", "r²SCAN+rVV10": 0.39, "HSE06-D3(BJ)": 0.01, "rev-vdW-DF2": 0.08, "RPBE": -0.43, "ωB97M-V": 0.34}, {"member": "CF₃COO", "note": "[Ga with 2 CF₃COO] + CF₃COOH → [Ga with 3 CF₃COO] + HF. By a learned potential, the surface with 3 CF₃COO on its Ga atom and 3 F fewer is metastable by about 1.1 eV. The whole face can rebuild to a lower form.", "r²SCAN+rVV10": 0.27, "HSE06-D3(BJ)": 0.41, "rev-vdW-DF2": 0.4, "RPBE": 1.16, "ωB97M-V": 0.23}, {"member": "CH₃", "note": "[Ga with 2 CH₃] + CH₄ → [Ga with 3 CH₃] + HF. With 2 CH₃, the Ga atom has moved 4.6 Å from its site, and is already partly removed. With 3 CH₃, the Ga atom has moved 5.5 Å from its site, and is already partly removed. With 3 CH₃, a ligand is mainly bonded to a neighbouring Ga atom. By DFT, the surface with 3 CH₃ on its Ga atom and 3 F fewer is metastable by about 1.5 eV. The whole face can rebuild to a lower form.", "r²SCAN+rVV10": 2.1, "HSE06-D3(BJ)": 1.88, "rev-vdW-DF2": 1.82, "ωB97M-V": 2.05}, {"member": "CH₃COO", "note": "[Ga with 2 CH₃COO] + CH₃COOH → [Ga with 3 CH₃COO] + HF. By a learned potential, the surface with 3 CH₃COO on its Ga atom and 3 F fewer is metastable by about 1.2 eV. The whole face can rebuild to a lower form.", "r²SCAN+rVV10": 0.26, "HSE06-D3(BJ)": 0.27, "rev-vdW-DF2": 0.35, "RPBE": 0.94, "ωB97M-V": 0.23}, {"member": "Cl", "note": "[Ga with 2 Cl] + HCl → [Ga with 3 Cl] + HF. With 3 Cl, the Ga atom has moved 5.1 Å from its site, and is already partly removed. By a learned potential, the surface with 3 Cl on its Ga atom and 3 F fewer is metastable by about 1.0 eV. The whole face can rebuild to a lower form.", "r²SCAN+rVV10": 0.6, "HSE06-D3(BJ)": 0.26, "rev-vdW-DF2": 0.31, "RPBE": -0.21, "ωB97M-V": 0.56}, {"member": "C₂H₅", "note": "One of its states wasn't found as a sound minimum, though it may have one."}, {"member": "H", "note": "One of its states wasn't found as a sound minimum, though it may have one."}, {"member": "HCOO", "note": "[Ga with 2 HCOO] + HCOOH → [Ga with 3 HCOO] + HF. By a learned potential, the surface with 3 HCOO on its Ga atom and 3 F fewer is metastable by about 0.9 eV. The whole face can rebuild to a lower form.", "r²SCAN+rVV10": 0.09, "HSE06-D3(BJ)": 0.12, "rev-vdW-DF2": 0.17, "RPBE": 0.6, "ωB97M-V": 0.1}, {"member": "I", "note": "[Ga with 2 I] + HI → [Ga with 3 I] + HF. With 2 I, a ligand is mainly bonded to a neighbouring Ga atom. With 3 I, the Ga atom has moved 5.3 Å from its site, and is already partly removed. By a learned potential, the surface with 2 I on its Ga atom and 2 F fewer is metastable by about 0.8 eV. The whole face can rebuild to a lower form.", "r²SCAN+rVV10": 0.13, "HSE06-D3(BJ)": -0.31, "rev-vdW-DF2": -0.18, "RPBE": -0.66, "ωB97M-V": 0.1}, {"member": "Me₂amd", "note": "[Ga with 2 Me₂amd] + H(Me₂amd) → [Ga with 3 Me₂amd] + HF. On the surface GaC₁₂H₂₇N₆ is held as a cation, with a Bader charge of +0.5. With 3 Me₂amd, the Ga atom has moved 3.4 Å from its site, and is already partly removed. Me₂amd is N,N'-dimethylacetamidinate. By a learned potential, the surface with 3 Me₂amd on its Ga atom and 3 F fewer is metastable by about 1.1 eV. The whole face can rebuild to a lower form. Its own record lists a doubt.", "r²SCAN+rVV10": 0.96, "HSE06-D3(BJ)": 0.52, "rev-vdW-DF2": 0.54, "RPBE": 0.44, "ωB97M-V": 0.88}, {"member": "NH₂", "note": "[Ga with 2 NH₂] + NH₃ → [Ga with 3 NH₂] + HF. By a learned potential, the surface with 3 NH₂ on its Ga atom and 3 F fewer is metastable by about 0.5 eV. The whole face can rebuild to a lower form.", "r²SCAN+rVV10": 0.56, "HSE06-D3(BJ)": 0.43, "rev-vdW-DF2": 0.48, "RPBE": 0.75, "ωB97M-V": 0.51}, {"member": "NMe₂", "note": "[Ga with 2 NMe₂] + HNMe₂ → [Ga with 3 NMe₂] + HF. With 3 NMe₂, the Ga atom has moved 4.5 Å from its site, and is already partly removed. NMe₂ is dimethylamide. By a learned potential, the surface with 2 NMe₂ on its Ga atom and 2 F fewer is metastable by about 0.2 eV. The whole face can rebuild to a lower form.", "r²SCAN+rVV10": 0.97, "HSE06-D3(BJ)": 0.54, "rev-vdW-DF2": 0.69, "RPBE": 0.48}, {"member": "OCH₃", "note": "[Ga with 2 OCH₃] + CH₃OH → [Ga with 3 OCH₃] + HF. The whole face can rebuild to a lower form.", "r²SCAN+rVV10": 0.12, "HSE06-D3(BJ)": 0.1, "rev-vdW-DF2": 0.1, "RPBE": 0.65, "ωB97M-V": 0.05}, {"member": "OH", "note": "[Ga with 2 OH] + H₂O → [Ga with 3 OH] + HF. The whole face can rebuild to a lower form.", "r²SCAN+rVV10": 0.15, "HSE06-D3(BJ)": 0.1, "rev-vdW-DF2": 0.11, "RPBE": 0.26, "ωB97M-V": 0.12}, {"member": "OiPr", "note": "[Ga with 2 OiPr] + iPrOH → [Ga with 3 OiPr] + HF. With 3 OiPr, a ligand is mainly bonded to a neighbouring Ga atom. OiPr is isopropoxide. By a learned potential, the surface with 3 OiPr on its Ga atom and 3 F fewer is metastable by about 0.8 eV. The whole face can rebuild to a lower form.", "r²SCAN+rVV10": 0.52, "HSE06-D3(BJ)": 0.47, "rev-vdW-DF2": 0.46, "RPBE": 1.23, "ωB97M-V": 0.43}, {"member": "SCH₃", "note": "[Ga with 2 SCH₃] + CH₃SH → [Ga with 3 SCH₃] + HF. With 2 SCH₃, a ligand is mainly bonded to a neighbouring Ga atom. With 3 SCH₃, a ligand is mainly bonded to a neighbouring Ga atom. By a learned potential, the surface with 3 SCH₃ on its Ga atom and 3 F fewer is metastable by about 0.5 eV. The whole face can rebuild to a lower form.", "r²SCAN+rVV10": 0.2, "HSE06-D3(BJ)": -0.12, "rev-vdW-DF2": 0.17, "RPBE": 0.87, "ωB97M-V": 0.17}, {"member": "acac", "note": "No reliable value was found."}, {"member": "acnac", "note": "[Ga with 2 acnac] + Hacnac → [Ga with 3 acnac] + HF. With 3 acnac, the Ga atom has moved 3.3 Å from its site, and is already partly removed. acnac is 4-iminopent-2-en-2-olate. By a learned potential, the surface with 2 acnac on its Ga atom and 2 F fewer is metastable by about 0.9 eV. The whole face can rebuild to a lower form.", "r²SCAN+rVV10": -0.28, "HSE06-D3(BJ)": -0.47, "rev-vdW-DF2": -0.4, "RPBE": 0.38, "ωB97M-V": -0.37}, {"member": "dmae", "note": "[Ga with 2 dmae] + Hdmae → [Ga with 3 dmae] + HF. dmae is 2-dimethylaminoethoxide. By a learned potential, the surface with 2 dmae on its Ga atom and 2 F fewer is metastable by about 0.2 eV. The whole face can rebuild to a lower form. Its own record lists a doubt.", "r²SCAN+rVV10": -0.34, "HSE06-D3(BJ)": -0.17, "rev-vdW-DF2": -0.16, "RPBE": 1.46, "ωB97M-V": -0.47}, {"member": "hfac", "note": "[Ga with 2 hfac] + Hhfac → [Ga with 3 hfac] + HF. With 3 hfac, the Ga atom has moved 5.3 Å from its site, and is already partly removed. hfac is hexafluoroacetylacetonate. By a learned potential, the surface with 3 hfac on its Ga atom and 3 F fewer is metastable by about 2.5 eV. The whole face can rebuild to a lower form. Its own record lists a doubt.", "r²SCAN+rVV10": 0.62, "HSE06-D3(BJ)": 0.59, "rev-vdW-DF2": 0.55, "RPBE": 1.08, "ωB97M-V": 0.48}, {"member": "tfac", "note": "[Ga with 2 tfac] + Htfac → [Ga with 3 tfac] + HF. With 3 tfac, a ligand is mainly bonded to a neighbouring Ga atom. tfac is trifluoroacetylacetonate. By a learned potential, the surface with 3 tfac on its Ga atom and 3 F fewer is metastable by about 1.6 eV. The whole face can rebuild to a lower form. Its own record lists a doubt.", "r²SCAN+rVV10": 0.58, "HSE06-D3(BJ)": 0.69, "ωB97M-V": 0.33}]}, {"quantity": "the energy for the atom to leave with its ligands, in eV", "methods_and_checks": ["A model of a step in thermal atomic layer etching. Materials and reagents are varied systematically, so this pair needn't be a known or workable etch. Each value is the energy of its equation's right side less the left, so a large positive one is a very unfavourable step. What isn't in square brackets is a gas. Each gas is the one written molecule, though some would condense or form dimers, as those of Al and Ga do strongly. Plane-wave PAW DFT, with no zero-point terms. Learned potentials proposed the structures, r²SCAN+rVV10 converged them, and any other method is a single point on those. RPBE has no dispersion term, so can put a state that dispersion binds, as it does a large adsorbed molecule, far too high. This sort missed our check against the temperatures at which chlorosilanes and TiCl₄ begin to etch fluoride powders, which tests only an order. Over 17 cases, the energy of an atom's whole removal from one flat face in r²SCAN+rVV10 put 28 of 38 like pairs (74%) in the measured order, where the mark was 75% and chance gives 50%. Those cases rest on seven slabs, and no other ligand or sort of surface was tested. With two or more ligands on the atom, one search alone can miss a far lower form. "], "members": [{"member": "Br", "note": "[Ga with 3 Br] → [vacancy] + GaBr₃. With 3 Br, the Ga atom has moved 5.2 Å from its site, and is already partly removed. By a learned potential, the surface with 3 Br on its Ga atom and 3 F fewer is metastable by about 0.8 eV. In r²SCAN+rVV10 the vacancy can heal by 1.2 eV. The whole face can rebuild to a lower form.", "r²SCAN+rVV10": 3.6, "HSE06-D3(BJ)": 3.54, "rev-vdW-DF2": 3.02, "RPBE": 1.4, "ωB97M-V": 3.57}, {"member": "CF₃COO", "note": "[Ga with 3 CF₃COO] → [vacancy] + Ga(CF₃COO)₃. By a learned potential, the surface with 3 CF₃COO on its Ga atom and 3 F fewer is metastable by about 1.1 eV. In r²SCAN+rVV10 the vacancy can heal by 1.2 eV. The whole face can rebuild to a lower form.", "r²SCAN+rVV10": 5.6, "HSE06-D3(BJ)": 4.87, "rev-vdW-DF2": 4.29, "RPBE": 1.03, "ωB97M-V": 5.65}, {"member": "CH₃", "note": "[Ga with 3 CH₃] → [vacancy] + Ga(CH₃)₃. With 3 CH₃, the Ga atom has moved 5.5 Å from its site, and is already partly removed. With 3 CH₃, a ligand is mainly bonded to a neighbouring Ga atom. By DFT, the surface with 3 CH₃ on its Ga atom and 3 F fewer is metastable by about 1.5 eV. In r²SCAN+rVV10 the vacancy can heal by 1.2 eV. The whole face can rebuild to a lower form.", "r²SCAN+rVV10": 2.62, "HSE06-D3(BJ)": 2.56, "rev-vdW-DF2": 2.34, "RPBE": 1.33, "ωB97M-V": 2.55}, {"member": "CH₃COO", "note": "[Ga with 3 CH₃COO] → [vacancy] + Ga(CH₃COO)₃. By a learned potential, the surface with 3 CH₃COO on its Ga atom and 3 F fewer is metastable by about 1.2 eV. In r²SCAN+rVV10 the vacancy can heal by 1.2 eV. The whole face can rebuild to a lower form.", "r²SCAN+rVV10": 5.69, "HSE06-D3(BJ)": 5.16, "rev-vdW-DF2": 4.52, "RPBE": 1.55, "ωB97M-V": 5.74}, {"member": "Cl", "note": "[Ga with 3 Cl] → [vacancy] + GaCl₃. With 3 Cl, the Ga atom has moved 5.1 Å from its site, and is already partly removed. By a learned potential, the surface with 3 Cl on its Ga atom and 3 F fewer is metastable by about 1.0 eV. In r²SCAN+rVV10 the vacancy can heal by 1.2 eV. The whole face can rebuild to a lower form.", "r²SCAN+rVV10": 3.6, "HSE06-D3(BJ)": 3.44, "rev-vdW-DF2": 3.0, "RPBE": 1.46, "ωB97M-V": 3.56}, {"member": "C₂H₅", "note": "One of its states wasn't found as a sound minimum, though it may have one."}, {"member": "H", "note": "One of its states wasn't found as a sound minimum, though it may have one."}, {"member": "HCOO", "note": "[Ga with 3 HCOO] → [vacancy] + Ga(HCOO)₃. By a learned potential, the surface with 3 HCOO on its Ga atom and 3 F fewer is metastable by about 0.9 eV. In r²SCAN+rVV10 the vacancy can heal by 1.2 eV. The whole face can rebuild to a lower form.", "r²SCAN+rVV10": 5.72, "HSE06-D3(BJ)": 5.15, "rev-vdW-DF2": 4.55, "RPBE": 1.91, "ωB97M-V": 5.72}, {"member": "I", "note": "[Ga with 3 I] → [vacancy] + GaI₃. With 3 I, the Ga atom has moved 5.3 Å from its site, and is already partly removed. By a learned potential, the surface with 3 I on its Ga atom and 3 F fewer is metastable by about 0.6 eV. In r²SCAN+rVV10 the vacancy can heal by 1.2 eV. The whole face can rebuild to a lower form.", "r²SCAN+rVV10": 3.58, "HSE06-D3(BJ)": 3.66, "rev-vdW-DF2": 3.05, "RPBE": 1.3, "ωB97M-V": 3.58}, {"member": "Me₂amd", "note": "[Ga with 3 Me₂amd] → [vacancy] + Ga(Me₂amd)₃. On the surface GaC₁₂H₂₇N₆ is held as a cation, with a Bader charge of +0.5. With 3 Me₂amd, the Ga atom has moved 3.4 Å from its site, and is already partly removed. By a learned potential, the surface with 3 Me₂amd on its Ga atom and 3 F fewer is metastable by about 1.1 eV. In r²SCAN+rVV10 the vacancy can heal by 1.2 eV. The whole face can rebuild to a lower form. Its own record lists a doubt.", "r²SCAN+rVV10": 5.47, "HSE06-D3(BJ)": 5.3, "rev-vdW-DF2": 4.82, "RPBE": 1.74, "ωB97M-V": 5.71}, {"member": "NH₂", "note": "[Ga with 3 NH₂] → [vacancy] + Ga(NH₂)₃. By a learned potential, the surface with 3 NH₂ on its Ga atom and 3 F fewer is metastable by about 0.5 eV. In r²SCAN+rVV10 the vacancy can heal by 1.2 eV. The whole face can rebuild to a lower form.", "r²SCAN+rVV10": 6.35, "HSE06-D3(BJ)": 5.94, "rev-vdW-DF2": 5.51, "RPBE": 3.33, "ωB97M-V": 6.29}, {"member": "NMe₂", "note": "[Ga with 3 NMe₂] → [vacancy] + Ga(NMe₂)₃. With 3 NMe₂, the Ga atom has moved 4.5 Å from its site, and is already partly removed. In r²SCAN+rVV10 the vacancy can heal by 1.2 eV. The whole face can rebuild to a lower form.", "r²SCAN+rVV10": 5.5, "HSE06-D3(BJ)": 5.31, "rev-vdW-DF2": 4.84, "RPBE": 2.47}, {"member": "OCH₃", "note": "[Ga with 3 OCH₃] → [vacancy] + Ga(OCH₃)₃. In r²SCAN+rVV10 the vacancy can heal by 1.2 eV. The whole face can rebuild to a lower form.", "r²SCAN+rVV10": 5.91, "HSE06-D3(BJ)": 5.35, "rev-vdW-DF2": 4.96, "RPBE": 2.24, "ωB97M-V": 5.97}, {"member": "OH", "note": "[Ga with 3 OH] → [vacancy] + Ga(OH)₃. In r²SCAN+rVV10 the vacancy can heal by 1.2 eV. The whole face can rebuild to a lower form.", "r²SCAN+rVV10": 5.62, "HSE06-D3(BJ)": 5.1, "rev-vdW-DF2": 4.69, "RPBE": 2.68, "ωB97M-V": 5.59}, {"member": "OiPr", "note": "[Ga with 3 OiPr] → [vacancy] + Ga(OiPr)₃. With 3 OiPr, a ligand is mainly bonded to a neighbouring Ga atom. By a learned potential, the surface with 3 OiPr on its Ga atom and 3 F fewer is metastable by about 0.8 eV. In r²SCAN+rVV10 the vacancy can heal by 1.2 eV. The whole face can rebuild to a lower form.", "r²SCAN+rVV10": 5.67, "HSE06-D3(BJ)": 5.13, "rev-vdW-DF2": 4.65, "RPBE": 1.22, "ωB97M-V": 5.78}, {"member": "SCH₃", "note": "[Ga with 3 SCH₃] → [vacancy] + Ga(SCH₃)₃. With 3 SCH₃, a ligand is mainly bonded to a neighbouring Ga atom. By a learned potential, the surface with 3 SCH₃ on its Ga atom and 3 F fewer is metastable by about 0.5 eV. In r²SCAN+rVV10 the vacancy can heal by 1.2 eV. The whole face can rebuild to a lower form.", "r²SCAN+rVV10": 5.31, "HSE06-D3(BJ)": 5.17, "rev-vdW-DF2": 4.46, "RPBE": 1.39, "ωB97M-V": 5.29}, {"member": "acac", "note": "No reliable value was found."}, {"member": "acnac", "note": "[Ga with 3 acnac] → [vacancy] + Ga(acnac)₃. With 3 acnac, the Ga atom has moved 3.3 Å from its site, and is already partly removed. By a learned potential, the surface with 3 acnac on its Ga atom and 3 F fewer is metastable by about 0.5 eV. In r²SCAN+rVV10 the vacancy can heal by 1.2 eV. The whole face can rebuild to a lower form.", "r²SCAN+rVV10": 6.13, "HSE06-D3(BJ)": 5.86, "rev-vdW-DF2": 5.25, "RPBE": 1.54, "ωB97M-V": 6.29}, {"member": "dmae", "note": "[Ga with 3 dmae] → [vacancy] + Ga(dmae)₃. By a learned potential, the surface with 3 dmae on its Ga atom and 3 F fewer is metastable by about 0.2 eV. In r²SCAN+rVV10 the vacancy can heal by 1.2 eV. The whole face can rebuild to a lower form. Its own record lists a doubt.", "r²SCAN+rVV10": 6.83, "HSE06-D3(BJ)": 6.14, "rev-vdW-DF2": 5.56, "RPBE": 0.88, "ωB97M-V": 7.0}, {"member": "hfac", "note": "[Ga with 3 hfac] → [vacancy] + Ga(hfac)₃. With 3 hfac, the Ga atom has moved 5.3 Å from its site, and is already partly removed. By a learned potential, the surface with 3 hfac on its Ga atom and 3 F fewer is metastable by about 2.5 eV. In r²SCAN+rVV10 the vacancy can heal by 1.2 eV. The whole face can rebuild to a lower form. Its own record lists a doubt.", "r²SCAN+rVV10": 3.21, "HSE06-D3(BJ)": 2.35, "rev-vdW-DF2": 2.06, "RPBE": -1.82, "ωB97M-V": 3.25}, {"member": "tfac", "note": "[Ga with 3 tfac] → [vacancy] + Ga(tfac)₃. With 3 tfac, a ligand is mainly bonded to a neighbouring Ga atom. By a learned potential, the surface with 3 tfac on its Ga atom and 3 F fewer is metastable by about 1.6 eV. In r²SCAN+rVV10 the vacancy can heal by 1.2 eV. The whole face can rebuild to a lower form. Its own record lists a doubt.", "r²SCAN+rVV10": 4.02, "HSE06-D3(BJ)": 3.3, "rev-vdW-DF2": 2.69, "ωB97M-V": 4.25}]}, {"quantity": "the energy of the whole removal from this site, in eV", "methods_and_checks": ["A model of a step in thermal atomic layer etching. Materials and reagents are varied systematically, so this pair needn't be a known or workable etch. Each value is the energy of its equation's right side less the left, so a large positive one is a very unfavourable step. What isn't in square brackets is a gas. Each gas is the one written molecule, though some would condense or form dimers, as those of Al and Ga do strongly. Plane-wave PAW DFT, with no zero-point terms. Learned potentials proposed the structures, r²SCAN+rVV10 converged them, and any other method is a single point on those. RPBE has no dispersion term, so can put a state that dispersion binds, as it does a large adsorbed molecule, far too high. This sort missed our check against the temperatures at which chlorosilanes and TiCl₄ begin to etch fluoride powders, which tests only an order. Over 17 cases, the energy of an atom's whole removal from one flat face in r²SCAN+rVV10 put 28 of 38 like pairs (74%) in the measured order, where the mark was 75% and chance gives 50%. Those cases rest on seven slabs, and no other ligand or sort of surface was tested. With two or more ligands on the atom, one search alone can miss a far lower form. "], "members": [{"member": "Br", "note": "[surface] + 3 HBr → [vacancy] + GaBr₃ + 3 HF. In r²SCAN+rVV10 the vacancy can heal by 1.2 eV. The whole face can rebuild to a lower form.", "r²SCAN+rVV10": 3.41, "HSE06-D3(BJ)": 2.54, "rev-vdW-DF2": 2.45, "RPBE": 0.7, "ωB97M-V": 3.32}, {"member": "CF₃COO", "note": "[surface] + 3 CF₃COOH → [vacancy] + Ga(CF₃COO)₃ + 3 HF. In r²SCAN+rVV10 the vacancy can heal by 1.2 eV. The whole face can rebuild to a lower form.", "r²SCAN+rVV10": 4.41, "HSE06-D3(BJ)": 3.92, "rev-vdW-DF2": 3.62, "RPBE": 2.26, "ωB97M-V": 4.43}, {"member": "CH₃", "note": "[surface] + 3 CH₄ → [vacancy] + Ga(CH₃)₃ + 3 HF. In r²SCAN+rVV10 the vacancy can heal by 1.2 eV. The whole face can rebuild to a lower form.", "r²SCAN+rVV10": 8.01, "HSE06-D3(BJ)": 7.04, "rev-vdW-DF2": 6.82, "RPBE": 5.08, "ωB97M-V": 7.71}, {"member": "CH₃COO", "note": "[surface] + 3 CH₃COOH → [vacancy] + Ga(CH₃COO)₃ + 3 HF. In r²SCAN+rVV10 the vacancy can heal by 1.2 eV. The whole face can rebuild to a lower form.", "r²SCAN+rVV10": 4.09, "HSE06-D3(BJ)": 3.59, "rev-vdW-DF2": 3.31, "RPBE": 2.0, "ωB97M-V": 4.09}, {"member": "Cl", "note": "[surface] + 3 HCl → [vacancy] + GaCl₃ + 3 HF. In r²SCAN+rVV10 the vacancy can heal by 1.2 eV. The whole face can rebuild to a lower form.", "r²SCAN+rVV10": 3.83, "HSE06-D3(BJ)": 3.01, "rev-vdW-DF2": 2.87, "RPBE": 1.13, "ωB97M-V": 3.72}, {"member": "C₂H₅", "note": "[surface] + 3 C₂H₆ → [vacancy] + Ga(C₂H₅)₃ + 3 HF. In r²SCAN+rVV10 the vacancy can heal by 1.2 eV. The whole face can rebuild to a lower form.", "r²SCAN+rVV10": 8.17, "HSE06-D3(BJ)": 7.24, "rev-vdW-DF2": 6.97, "RPBE": 5.37, "ωB97M-V": 7.9}, {"member": "H", "note": "[surface] + 3 H₂ → [vacancy] + GaH₃ + 3 HF. In r²SCAN+rVV10 the vacancy can heal by 1.2 eV. The whole face can rebuild to a lower form.", "r²SCAN+rVV10": 6.92, "HSE06-D3(BJ)": 5.87, "rev-vdW-DF2": 5.83, "RPBE": 3.86, "ωB97M-V": 6.55}, {"member": "HCOO", "note": "[surface] + 3 HCOOH → [vacancy] + Ga(HCOO)₃ + 3 HF. In r²SCAN+rVV10 the vacancy can heal by 1.2 eV. The whole face can rebuild to a lower form.", "r²SCAN+rVV10": 4.24, "HSE06-D3(BJ)": 3.76, "rev-vdW-DF2": 3.46, "RPBE": 2.11, "ωB97M-V": 4.25}, {"member": "I", "note": "[surface] + 3 HI → [vacancy] + GaI₃ + 3 HF. In r²SCAN+rVV10 the vacancy can heal by 1.2 eV. The whole face can rebuild to a lower form.", "r²SCAN+rVV10": 3.25, "HSE06-D3(BJ)": 2.3, "rev-vdW-DF2": 2.28, "RPBE": 0.53, "ωB97M-V": 3.19}, {"member": "Me₂amd", "note": "[surface] + 3 H(Me₂amd) → [vacancy] + Ga(Me₂amd)₃ + 3 HF. In r²SCAN+rVV10 the vacancy can heal by 1.2 eV. The whole face can rebuild to a lower form. Its own record lists a doubt.", "r²SCAN+rVV10": 5.04, "HSE06-D3(BJ)": 4.31, "rev-vdW-DF2": 4.09, "RPBE": 3.03, "ωB97M-V": 5.01}, {"member": "NH₂", "note": "[surface] + 3 NH₃ → [vacancy] + Ga(NH₂)₃ + 3 HF. In r²SCAN+rVV10 the vacancy can heal by 1.2 eV. The whole face can rebuild to a lower form.", "r²SCAN+rVV10": 6.42, "HSE06-D3(BJ)": 5.6, "rev-vdW-DF2": 5.33, "RPBE": 3.71, "ωB97M-V": 6.21}, {"member": "NMe₂", "note": "[surface] + 3 HNMe₂ → [vacancy] + Ga(NMe₂)₃ + 3 HF. In r²SCAN+rVV10 the vacancy can heal by 1.2 eV. The whole face can rebuild to a lower form.", "r²SCAN+rVV10": 6.48, "HSE06-D3(BJ)": 5.71, "rev-vdW-DF2": 5.36, "RPBE": 4.1, "ωB97M-V": 6.32}, {"member": "OCH₃", "note": "[surface] + 3 CH₃OH → [vacancy] + Ga(OCH₃)₃ + 3 HF. In r²SCAN+rVV10 the vacancy can heal by 1.2 eV. The whole face can rebuild to a lower form.", "r²SCAN+rVV10": 5.78, "HSE06-D3(BJ)": 5.13, "rev-vdW-DF2": 4.71, "RPBE": 3.19, "ωB97M-V": 5.7}, {"member": "OH", "note": "[surface] + 3 H₂O → [vacancy] + Ga(OH)₃ + 3 HF. In r²SCAN+rVV10 the vacancy can heal by 1.2 eV. The whole face can rebuild to a lower form.", "r²SCAN+rVV10": 5.65, "HSE06-D3(BJ)": 4.96, "rev-vdW-DF2": 4.6, "RPBE": 2.93, "ωB97M-V": 5.55}, {"member": "OiPr", "note": "[surface] + 3 iPrOH → [vacancy] + Ga(OiPr)₃ + 3 HF. In r²SCAN+rVV10 the vacancy can heal by 1.2 eV. The whole face can rebuild to a lower form.", "r²SCAN+rVV10": 5.64, "HSE06-D3(BJ)": 4.99, "rev-vdW-DF2": 4.58, "RPBE": 3.21, "ωB97M-V": 5.55}, {"member": "SCH₃", "note": "[surface] + 3 CH₃SH → [vacancy] + Ga(SCH₃)₃ + 3 HF. In r²SCAN+rVV10 the vacancy can heal by 1.2 eV. The whole face can rebuild to a lower form.", "r²SCAN+rVV10": 4.5, "HSE06-D3(BJ)": 3.65, "rev-vdW-DF2": 3.47, "RPBE": 1.91, "ωB97M-V": 4.47}, {"member": "acac", "note": "[surface] + 3 Hacac → [vacancy] + Ga(acac)₃ + 3 HF. In r²SCAN+rVV10 the vacancy can heal by 1.2 eV. The whole face can rebuild to a lower form. Its own record lists a doubt.", "r²SCAN+rVV10": 3.69, "HSE06-D3(BJ)": 3.19, "rev-vdW-DF2": 3.08, "RPBE": 2.05, "ωB97M-V": 3.53}, {"member": "acnac", "note": "[surface] + 3 Hacnac → [vacancy] + Ga(acnac)₃ + 3 HF. In r²SCAN+rVV10 the vacancy can heal by 1.2 eV. The whole face can rebuild to a lower form.", "r²SCAN+rVV10": 4.16, "HSE06-D3(BJ)": 3.6, "rev-vdW-DF2": 3.47, "RPBE": 2.54, "ωB97M-V": 4.04}, {"member": "dmae", "note": "[surface] + 3 Hdmae → [vacancy] + Ga(dmae)₃ + 3 HF. In r²SCAN+rVV10 the vacancy can heal by 1.2 eV. The whole face can rebuild to a lower form. Its own record lists a doubt.", "r²SCAN+rVV10": 4.18, "HSE06-D3(BJ)": 3.68, "rev-vdW-DF2": 3.37, "RPBE": 2.73, "ωB97M-V": 4.09}, {"member": "hfac", "note": "[surface] + 3 Hhfac → [vacancy] + Ga(hfac)₃ + 3 HF. In r²SCAN+rVV10 the vacancy can heal by 1.2 eV. The whole face can rebuild to a lower form. Its own record lists a doubt.", "r²SCAN+rVV10": 3.37, "HSE06-D3(BJ)": 2.93, "rev-vdW-DF2": 2.79, "RPBE": 1.84, "ωB97M-V": 3.31}, {"member": "tfac", "note": "[surface] + 3 Htfac → [vacancy] + Ga(tfac)₃ + 3 HF. In r²SCAN+rVV10 the vacancy can heal by 1.2 eV. The whole face can rebuild to a lower form. Its own record lists a doubt.", "r²SCAN+rVV10": 3.55, "HSE06-D3(BJ)": 3.08, "rev-vdW-DF2": 2.97, "RPBE": 2.03, "ωB97M-V": 3.38}], "agreement": {"margin": 0.03, "all methods but RPBE": {"on_each_member's_sign": {"agree": 21, "disagree": 0}, "on_each_pair's_order": {"agree": 197, "disagree": 7, "too_close_to_tell": 6}}, "all methods": {"on_each_member's_sign": {"agree": 21, "disagree": 0}, "on_each_pair's_order": {"agree": 184, "disagree": 20, "too_close_to_tell": 6}}, "HSE06-D3(BJ) against r²SCAN+rVV10": {"on_each_member's_sign": {"agree": 21, "disagree": 0}, "on_each_pair's_order": {"agree": 201, "disagree": 5, "too_close_to_tell": 4}, "mean_difference": -0.7, "mean_absolute_difference_as_percent_of_the_mean_size": 14.0, "mean_absolute_difference_in_changes_between_members_as_percent_of_their_mean_size": 13.3}, "rev-vdW-DF2 against r²SCAN+rVV10": {"on_each_member's_sign": {"agree": 21, "disagree": 0}, "on_each_pair's_order": {"agree": 200, "disagree": 4, "too_close_to_tell": 6}, "mean_difference": -0.922, "mean_absolute_difference_as_percent_of_the_mean_size": 18.5, "mean_absolute_difference_in_changes_between_members_as_percent_of_their_mean_size": 13.4}, "ωB97M-V against r²SCAN+rVV10": {"on_each_member's_sign": {"agree": 21, "disagree": 0}, "on_each_pair's_order": {"agree": 205, "disagree": 1, "too_close_to_tell": 4}, "mean_difference": -0.118, "mean_absolute_difference_as_percent_of_the_mean_size": 2.4, "mean_absolute_difference_in_changes_between_members_as_percent_of_their_mean_size": 6.7}, "RPBE against r²SCAN+rVV10": {"on_each_member's_sign": {"agree": 21, "disagree": 0}, "on_each_pair's_order": {"agree": 187, "disagree": 18, "too_close_to_tell": 5}, "mean_difference": -2.31, "mean_absolute_difference_as_percent_of_the_mean_size": 46.3, "mean_absolute_difference_in_changes_between_members_as_percent_of_their_mean_size": 34.7}}}]}